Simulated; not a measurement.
{"series": "dissociative adsorption, as the reaction changes (crystal: Si; face: (001)-2×1; cover of the other sites: none; a guest atom: with one C atom in the nearest like top site that isn't bonded to the site; at the two atoms of one dimer (bare Si and bare Si))", "what_changes": "the reaction", "about": "These values are gathered from the members' own records, and the series may have further members that aren't given here. A pair of members is compared in the methods that have both. The methods disagree on it if two put it in opposite orders, each by more than any stated margin, and it's otherwise too close to tell if one is within that margin. Signs are counted likewise. A percentage is null where the mean size is within the margin. Agreement between methods doesn't show that they're right.", "quantities": [{"quantity": "the barrier from the lowest earlier minimum on the surface to the saddle, in eV", "methods_and_checks": ["Plane-wave PAW DFT on slabs in the DFT code, with no zero-point terms. A learned potential proposed the structures, r²SCAN+rVV10 converged them, and any other method is a single point on those. This sort of step missed our check against measurements. Against 3 measured activation energies of hydrides' and HCl's sticking on Si(001) and Ge(001), with zero-point terms added and the lowest of our mechanisms for each, r²SCAN+rVV10 was off by 0.33 eV on average (98% of their mean size), and too low in each. On the same structures the error was 0.26 eV (77%) in HSE06-D3(BJ), 0.21 eV (62%) in rev-vdW-DF2, 0.19 eV (57%) in RPBE. An apparent activation energy of sticking is only a rough measure of the saddle's energy from the gas. RPBE has no dispersion term, so can put a state that dispersion binds, as it does a large adsorbed molecule, far too high. The methods' agreement is therefore also counted without it."], "members": [{"member": "AsH₃(g) → AsH₂* + H*", "r²SCAN+rVV10": 0.6, "HSE06-D3(BJ)": 0.67, "rev-vdW-DF2": 0.57, "RPBE": 0.54}, {"member": "BH₃(g) → BH₂* + H*", "note": "Its own record lists a doubt. In its lowest product a fragment is also bonded to a further atom of the surface, and other members may have missed such a form.", "r²SCAN+rVV10": 0.07, "HSE06-D3(BJ)": 0.07, "rev-vdW-DF2": 0.06, "RPBE": 0.06}, {"member": "GeH₄(g) → GeH₃* + H*", "r²SCAN+rVV10": 0.27, "HSE06-D3(BJ)": 0.28, "rev-vdW-DF2": 0.29, "RPBE": 0.3}, {"member": "PH₃(g) → PH₂* + H*", "r²SCAN+rVV10": 0.68, "HSE06-D3(BJ)": 0.76, "rev-vdW-DF2": 0.66, "RPBE": 0.64}, {"member": "SiH₂Cl₂(g) → SiHCl₂* + H*", "r²SCAN+rVV10": 0.19, "HSE06-D3(BJ)": 0.22, "rev-vdW-DF2": 0.29, "RPBE": 0.13}, {"member": "SiH₃CH₃(g) → SiH₂CH₃* + H*", "r²SCAN+rVV10": 0.23, "HSE06-D3(BJ)": 0.25, "rev-vdW-DF2": 0.29, "RPBE": 0.27}, {"member": "SiH₄(g) → SiH₃* + H*", "r²SCAN+rVV10": 0.18, "HSE06-D3(BJ)": 0.2, "rev-vdW-DF2": 0.25, "RPBE": 0.23}, {"member": "Si₂H₆(g) → Si₂H₅* + H*", "note": "Its own record lists a doubt.", "r²SCAN+rVV10": 0.14, "HSE06-D3(BJ)": 0.21, "rev-vdW-DF2": 0.22, "RPBE": 0.04}], "agreement": {"margin": 0.03, "all methods but RPBE": {"on_each_member's_sign": {"agree": 8, "disagree": 0}, "on_each_pair's_order": {"agree": 22, "disagree": 0, "too_close_to_tell": 6}}, "all methods": {"on_each_member's_sign": {"agree": 8, "disagree": 0}, "on_each_pair's_order": {"agree": 21, "disagree": 1, "too_close_to_tell": 6}}, "HSE06-D3(BJ) against r²SCAN+rVV10": {"on_each_member's_sign": {"agree": 8, "disagree": 0}, "on_each_pair's_order": {"agree": 23, "disagree": 0, "too_close_to_tell": 5}, "mean_difference": 0.0375, "mean_absolute_difference_as_percent_of_the_mean_size": 12.7, "mean_absolute_difference_in_changes_between_members_as_percent_of_their_mean_size": 14.8}, "rev-vdW-DF2 against r²SCAN+rVV10": {"on_each_member's_sign": {"agree": 8, "disagree": 0}, "on_each_pair's_order": {"agree": 23, "disagree": 0, "too_close_to_tell": 5}, "mean_difference": 0.0337, "mean_absolute_difference_as_percent_of_the_mean_size": 16.5, "mean_absolute_difference_in_changes_between_members_as_percent_of_their_mean_size": 24.6}, "RPBE against r²SCAN+rVV10": {"on_each_member's_sign": {"agree": 8, "disagree": 0}, "on_each_pair's_order": {"agree": 25, "disagree": 0, "too_close_to_tell": 3}, "mean_difference": -0.0187, "mean_absolute_difference_as_percent_of_the_mean_size": 16.5, "mean_absolute_difference_in_changes_between_members_as_percent_of_their_mean_size": 26.9}}}, {"quantity": "the largest rise on the whole way from the reactants to the products, any desorption included, in eV", "methods_and_checks": ["Plane-wave PAW DFT on slabs in the DFT code, with no zero-point terms. A learned potential proposed the structures, r²SCAN+rVV10 converged them, and any other method is a single point on those. This sort of step missed our check against measurements. Against 3 measured activation energies of hydrides' and HCl's sticking on Si(001) and Ge(001), with zero-point terms added and the lowest of our mechanisms for each, r²SCAN+rVV10 was off by 0.33 eV on average (98% of their mean size), and too low in each. On the same structures the error was 0.26 eV (77%) in HSE06-D3(BJ), 0.21 eV (62%) in rev-vdW-DF2, 0.19 eV (57%) in RPBE. An apparent activation energy of sticking is only a rough measure of the saddle's energy from the gas. RPBE has no dispersion term, so can put a state that dispersion binds, as it does a large adsorbed molecule, far too high. The methods' agreement is therefore also counted without it."], "members": [{"member": "AsH₃(g) → AsH₂* + H*", "r²SCAN+rVV10": 0.6, "HSE06-D3(BJ)": 0.67, "rev-vdW-DF2": 0.57, "RPBE": 0.54}, {"member": "BH₃(g) → BH₂* + H*", "note": "Its own record lists a doubt. In its lowest product a fragment is also bonded to a further atom of the surface, and other members may have missed such a form.", "r²SCAN+rVV10": 0.07, "HSE06-D3(BJ)": 0.07, "rev-vdW-DF2": 0.06, "RPBE": 0.06}, {"member": "GeH₄(g) → GeH₃* + H*", "r²SCAN+rVV10": 0.27, "HSE06-D3(BJ)": 0.28, "rev-vdW-DF2": 0.29, "RPBE": 0.3}, {"member": "PH₃(g) → PH₂* + H*", "r²SCAN+rVV10": 0.68, "HSE06-D3(BJ)": 0.76, "rev-vdW-DF2": 0.66, "RPBE": 0.64}, {"member": "SiH₂Cl₂(g) → SiHCl₂* + H*", "r²SCAN+rVV10": 0.19, "HSE06-D3(BJ)": 0.22, "rev-vdW-DF2": 0.29, "RPBE": 0.3}, {"member": "SiH₃CH₃(g) → SiH₂CH₃* + H*", "r²SCAN+rVV10": 0.23, "HSE06-D3(BJ)": 0.25, "rev-vdW-DF2": 0.29, "RPBE": 0.27}, {"member": "SiH₄(g) → SiH₃* + H*", "r²SCAN+rVV10": 0.18, "HSE06-D3(BJ)": 0.2, "rev-vdW-DF2": 0.25, "RPBE": 0.23}, {"member": "Si₂H₆(g) → Si₂H₅* + H*", "note": "Its own record lists a doubt.", "r²SCAN+rVV10": 0.14, "HSE06-D3(BJ)": 0.21, "rev-vdW-DF2": 0.22, "RPBE": 0.17}], "agreement": {"margin": 0.03, "all methods but RPBE": {"on_each_member's_sign": {"agree": 8, "disagree": 0}, "on_each_pair's_order": {"agree": 22, "disagree": 0, "too_close_to_tell": 6}}, "all methods": {"on_each_member's_sign": {"agree": 8, "disagree": 0}, "on_each_pair's_order": {"agree": 22, "disagree": 0, "too_close_to_tell": 6}}, "HSE06-D3(BJ) against r²SCAN+rVV10": {"on_each_member's_sign": {"agree": 8, "disagree": 0}, "on_each_pair's_order": {"agree": 23, "disagree": 0, "too_close_to_tell": 5}, "mean_difference": 0.0375, "mean_absolute_difference_as_percent_of_the_mean_size": 12.7, "mean_absolute_difference_in_changes_between_members_as_percent_of_their_mean_size": 14.8}, "rev-vdW-DF2 against r²SCAN+rVV10": {"on_each_member's_sign": {"agree": 8, "disagree": 0}, "on_each_pair's_order": {"agree": 23, "disagree": 0, "too_close_to_tell": 5}, "mean_difference": 0.0337, "mean_absolute_difference_as_percent_of_the_mean_size": 16.5, "mean_absolute_difference_in_changes_between_members_as_percent_of_their_mean_size": 24.6}, "RPBE against r²SCAN+rVV10": {"on_each_member's_sign": {"agree": 8, "disagree": 0}, "on_each_pair's_order": {"agree": 24, "disagree": 0, "too_close_to_tell": 4}, "mean_difference": 0.0187, "mean_absolute_difference_as_percent_of_the_mean_size": 15.7, "mean_absolute_difference_in_changes_between_members_as_percent_of_their_mean_size": 26.0}}}, {"quantity": "the saddle's energy from the gas, in eV", "methods_and_checks": ["Plane-wave PAW DFT on slabs in the DFT code, with no zero-point terms. A learned potential proposed the structures, r²SCAN+rVV10 converged them, and any other method is a single point on those. This sort of step missed our check against measurements. Against 3 measured activation energies of hydrides' and HCl's sticking on Si(001) and Ge(001), with zero-point terms added and the lowest of our mechanisms for each, r²SCAN+rVV10 was off by 0.33 eV on average (98% of their mean size), and too low in each. On the same structures the error was 0.26 eV (77%) in HSE06-D3(BJ), 0.21 eV (62%) in rev-vdW-DF2, 0.19 eV (57%) in RPBE. An apparent activation energy of sticking is only a rough measure of the saddle's energy from the gas. RPBE has no dispersion term, so can put a state that dispersion binds, as it does a large adsorbed molecule, far too high. The methods' agreement is therefore also counted without it."], "members": [{"member": "AsH₃(g) → AsH₂* + H*", "r²SCAN+rVV10": -0.39, "HSE06-D3(BJ)": -0.49, "rev-vdW-DF2": -0.26, "RPBE": 0.11}, {"member": "BH₃(g) → BH₂* + H*", "note": "Its own record lists a doubt. In its lowest product a fragment is also bonded to a further atom of the surface, and other members may have missed such a form.", "r²SCAN+rVV10": -2.15, "HSE06-D3(BJ)": -2.08, "rev-vdW-DF2": -1.91, "RPBE": -1.61}, {"member": "GeH₄(g) → GeH₃* + H*", "r²SCAN+rVV10": -0.17, "HSE06-D3(BJ)": -0.22, "rev-vdW-DF2": -0.09, "RPBE": 0.25}, {"member": "PH₃(g) → PH₂* + H*", "r²SCAN+rVV10": -0.58, "HSE06-D3(BJ)": -0.61, "rev-vdW-DF2": -0.44, "RPBE": -0.08}, {"member": "SiH₂Cl₂(g) → SiHCl₂* + H*", "r²SCAN+rVV10": -0.26, "HSE06-D3(BJ)": -0.38, "rev-vdW-DF2": -0.18, "RPBE": 0.3}, {"member": "SiH₃CH₃(g) → SiH₂CH₃* + H*", "r²SCAN+rVV10": -0.34, "HSE06-D3(BJ)": -0.41, "rev-vdW-DF2": -0.21, "RPBE": 0.22}, {"member": "SiH₄(g) → SiH₃* + H*", "r²SCAN+rVV10": -0.21, "HSE06-D3(BJ)": -0.26, "rev-vdW-DF2": -0.09, "RPBE": 0.23}, {"member": "Si₂H₆(g) → Si₂H₅* + H*", "note": "Its own record lists a doubt.", "r²SCAN+rVV10": -0.47, "HSE06-D3(BJ)": -0.58, "rev-vdW-DF2": -0.35, "RPBE": 0.17}], "agreement": {"margin": 0.03, "all methods but RPBE": {"on_each_member's_sign": {"agree": 8, "disagree": 0}, "on_each_pair's_order": {"agree": 25, "disagree": 0, "too_close_to_tell": 3}}, "all methods": {"on_each_member's_sign": {"agree": 2, "disagree": 6}, "on_each_pair's_order": {"agree": 20, "disagree": 3, "too_close_to_tell": 5}}, "HSE06-D3(BJ) against r²SCAN+rVV10": {"on_each_member's_sign": {"agree": 8, "disagree": 0}, "on_each_pair's_order": {"agree": 26, "disagree": 0, "too_close_to_tell": 2}, "mean_difference": -0.0575, "mean_absolute_difference_as_percent_of_the_mean_size": 13.1, "mean_absolute_difference_in_changes_between_members_as_percent_of_their_mean_size": 11.6}, "rev-vdW-DF2 against r²SCAN+rVV10": {"on_each_member's_sign": {"agree": 8, "disagree": 0}, "on_each_pair's_order": {"agree": 26, "disagree": 0, "too_close_to_tell": 2}, "mean_difference": 0.13, "mean_absolute_difference_as_percent_of_the_mean_size": 22.8, "mean_absolute_difference_in_changes_between_members_as_percent_of_their_mean_size": 8.9}, "RPBE against r²SCAN+rVV10": {"on_each_member's_sign": {"agree": 2, "disagree": 6}, "on_each_pair's_order": {"agree": 22, "disagree": 3, "too_close_to_tell": 3}, "mean_difference": 0.52, "mean_absolute_difference_as_percent_of_the_mean_size": 91.0, "mean_absolute_difference_in_changes_between_members_as_percent_of_their_mean_size": 14.4}}}, {"quantity": "the adsorption energy, in eV", "methods_and_checks": ["Plane-wave PAW DFT on slabs in the DFT code, with no zero-point terms. A learned potential proposed the structures, r²SCAN+rVV10 converged them, and any other method is a single point on those. This sort of step missed our check against measurements. Against 3 measured activation energies of hydrides' and HCl's sticking on Si(001) and Ge(001), with zero-point terms added and the lowest of our mechanisms for each, r²SCAN+rVV10 was off by 0.33 eV on average (98% of their mean size), and too low in each. On the same structures the error was 0.26 eV (77%) in HSE06-D3(BJ), 0.21 eV (62%) in rev-vdW-DF2, 0.19 eV (57%) in RPBE. An apparent activation energy of sticking is only a rough measure of the saddle's energy from the gas. RPBE has no dispersion term, so can put a state that dispersion binds, as it does a large adsorbed molecule, far too high. The methods' agreement is therefore also counted without it."], "members": [{"member": "AsH₃(g) → AsH₂* + H*", "r²SCAN+rVV10": -0.98, "HSE06-D3(BJ)": -1.15, "rev-vdW-DF2": -0.83, "RPBE": -0.44}, {"member": "BH₃(g) → BH₂* + H*", "note": "Its own record lists a doubt. In its lowest product a fragment is also bonded to a further atom of the surface, and other members may have missed such a form.", "r²SCAN+rVV10": -2.22, "HSE06-D3(BJ)": -2.15, "rev-vdW-DF2": -1.97, "RPBE": -1.67}, {"member": "GeH₄(g) → GeH₃* + H*", "r²SCAN+rVV10": -0.43, "HSE06-D3(BJ)": -0.5, "rev-vdW-DF2": -0.38, "RPBE": -0.06}, {"member": "PH₃(g) → PH₂* + H*", "r²SCAN+rVV10": -1.27, "HSE06-D3(BJ)": -1.37, "rev-vdW-DF2": -1.11, "RPBE": -0.71}, {"member": "SiH₂Cl₂(g) → SiHCl₂* + H*", "r²SCAN+rVV10": -0.46, "HSE06-D3(BJ)": -0.61, "rev-vdW-DF2": -0.47, "RPBE": 0.16}, {"member": "SiH₃CH₃(g) → SiH₂CH₃* + H*", "r²SCAN+rVV10": -0.58, "HSE06-D3(BJ)": -0.65, "rev-vdW-DF2": -0.51, "RPBE": -0.05}, {"member": "SiH₄(g) → SiH₃* + H*", "r²SCAN+rVV10": -0.39, "HSE06-D3(BJ)": -0.46, "rev-vdW-DF2": -0.34, "RPBE": 0.0}, {"member": "Si₂H₆(g) → Si₂H₅* + H*", "note": "Its own record lists a doubt.", "r²SCAN+rVV10": -0.61, "HSE06-D3(BJ)": -0.79, "rev-vdW-DF2": -0.58, "RPBE": 0.12}], "agreement": {"margin": 0.03, "all methods but RPBE": {"on_each_member's_sign": {"agree": 8, "disagree": 0}, "on_each_pair's_order": {"agree": 26, "disagree": 0, "too_close_to_tell": 2}}, "all methods": {"on_each_member's_sign": {"agree": 5, "disagree": 2, "too_close_to_tell": 1}, "on_each_pair's_order": {"agree": 22, "disagree": 5, "too_close_to_tell": 1}}, "HSE06-D3(BJ) against r²SCAN+rVV10": {"on_each_member's_sign": {"agree": 8, "disagree": 0}, "on_each_pair's_order": {"agree": 26, "disagree": 0, "too_close_to_tell": 2}, "mean_difference": -0.0925, "mean_absolute_difference_as_percent_of_the_mean_size": 12.7, "mean_absolute_difference_in_changes_between_members_as_percent_of_their_mean_size": 13.5}, "rev-vdW-DF2 against r²SCAN+rVV10": {"on_each_member's_sign": {"agree": 8, "disagree": 0}, "on_each_pair's_order": {"agree": 26, "disagree": 0, "too_close_to_tell": 2}, "mean_difference": 0.0938, "mean_absolute_difference_as_percent_of_the_mean_size": 11.1, "mean_absolute_difference_in_changes_between_members_as_percent_of_their_mean_size": 15.0}, "RPBE against r²SCAN+rVV10": {"on_each_member's_sign": {"agree": 5, "disagree": 2, "too_close_to_tell": 1}, "on_each_pair's_order": {"agree": 22, "disagree": 3, "too_close_to_tell": 3}, "mean_difference": 0.536, "mean_absolute_difference_as_percent_of_the_mean_size": 61.8, "mean_absolute_difference_in_changes_between_members_as_percent_of_their_mean_size": 20.3}}}, {"quantity": "the reaction energy, in eV", "methods_and_checks": ["Plane-wave PAW DFT on slabs in the DFT code, with no zero-point terms. A learned potential proposed the structures, r²SCAN+rVV10 converged them, and any other method is a single point on those. This sort of step missed our check against measurements. Against 3 measured activation energies of hydrides' and HCl's sticking on Si(001) and Ge(001), with zero-point terms added and the lowest of our mechanisms for each, r²SCAN+rVV10 was off by 0.33 eV on average (98% of their mean size), and too low in each. On the same structures the error was 0.26 eV (77%) in HSE06-D3(BJ), 0.21 eV (62%) in rev-vdW-DF2, 0.19 eV (57%) in RPBE. An apparent activation energy of sticking is only a rough measure of the saddle's energy from the gas. RPBE has no dispersion term, so can put a state that dispersion binds, as it does a large adsorbed molecule, far too high. The methods' agreement is therefore also counted without it."], "members": [{"member": "AsH₃(g) → AsH₂* + H*", "r²SCAN+rVV10": -2.54, "HSE06-D3(BJ)": -2.6, "rev-vdW-DF2": -2.3, "RPBE": -1.93}, {"member": "BH₃(g) → BH₂* + H*", "note": "Its own record says why its value may be off, so it's left out here."}, {"member": "GeH₄(g) → GeH₃* + H*", "r²SCAN+rVV10": -2.44, "HSE06-D3(BJ)": -2.48, "rev-vdW-DF2": -2.2, "RPBE": -1.85}, {"member": "PH₃(g) → PH₂* + H*", "r²SCAN+rVV10": -2.41, "HSE06-D3(BJ)": -2.44, "rev-vdW-DF2": -2.16, "RPBE": -1.8}, {"member": "SiH₂Cl₂(g) → SiHCl₂* + H*", "r²SCAN+rVV10": -2.49, "HSE06-D3(BJ)": -2.61, "rev-vdW-DF2": -2.28, "RPBE": -1.64}, {"member": "SiH₃CH₃(g) → SiH₂CH₃* + H*", "r²SCAN+rVV10": -2.37, "HSE06-D3(BJ)": -2.43, "rev-vdW-DF2": -2.14, "RPBE": -1.71}, {"member": "SiH₄(g) → SiH₃* + H*", "r²SCAN+rVV10": -2.3, "HSE06-D3(BJ)": -2.35, "rev-vdW-DF2": -2.07, "RPBE": -1.73}, {"member": "Si₂H₆(g) → Si₂H₅* + H*", "note": "Its own record lists a doubt. In RPBE another of its products lies lower.", "r²SCAN+rVV10": -2.57, "HSE06-D3(BJ)": -2.69, "rev-vdW-DF2": -2.33, "RPBE": -1.62}], "agreement": {"margin": 0.03, "all methods but RPBE": {"on_each_member's_sign": {"agree": 7, "disagree": 0}, "on_each_pair's_order": {"agree": 17, "disagree": 0, "too_close_to_tell": 4}}, "all methods": {"on_each_member's_sign": {"agree": 7, "disagree": 0}, "on_each_pair's_order": {"agree": 7, "disagree": 9, "too_close_to_tell": 5}}, "HSE06-D3(BJ) against r²SCAN+rVV10": {"on_each_member's_sign": {"agree": 7, "disagree": 0}, "on_each_pair's_order": {"agree": 17, "disagree": 0, "too_close_to_tell": 4}, "mean_difference": -0.0686, "mean_absolute_difference_as_percent_of_the_mean_size": 2.8, "mean_absolute_difference_in_changes_between_members_as_percent_of_their_mean_size": 35.8}, "rev-vdW-DF2 against r²SCAN+rVV10": {"on_each_member's_sign": {"agree": 7, "disagree": 0}, "on_each_pair's_order": {"agree": 17, "disagree": 0, "too_close_to_tell": 4}, "mean_difference": 0.234, "mean_absolute_difference_as_percent_of_the_mean_size": 9.6, "mean_absolute_difference_in_changes_between_members_as_percent_of_their_mean_size": 12.2}, "RPBE against r²SCAN+rVV10": {"on_each_member's_sign": {"agree": 7, "disagree": 0}, "on_each_pair's_order": {"agree": 9, "disagree": 8, "too_close_to_tell": 4}, "mean_difference": 0.691, "mean_absolute_difference_as_percent_of_the_mean_size": 28.3, "mean_absolute_difference_in_changes_between_members_as_percent_of_their_mean_size": 139.0}}}]}